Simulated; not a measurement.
{"formula": "Pd5Ga3", "space_group": "Pbam", "property": "surface energy and work function", "of": {"face": "(0 1 0)", "terminations": ["Pd, with Ga at 0.44 Å beneath it as cut", "PdGa, with Pd at 1.11 Å beneath it as cut"]}, "method": {"name": "r²SCAN on a slab", "program": "dft", "known_error": "In our r²SCAN tests, work functions were 0.2 eV too low on average and up to 0.7 (37 faces of 16 crystals), and five elements' mean surface energies within 21% of measurement; compounds' are untested."}, "notes": ["The surface stress is rough: in our test on one face of a metal, it went from 0.8 to 1.9 N/m with the mesh and the thickness.", "The cut breaks 31.8 Pd–Ga (2.51 to 2.79 Å) and 18.2 Pd–Pd (2.86 to 3.02 Å) bonds per nm², for the two new faces together.", "The slab's two sides differ, so its energy and stress are their means, and any pair of numbers is in the order of the terminations.", "The slab is bare and stoichiometric. A learned potential (PET-OMat) chose its cut and starting positions, from which r²SCAN relaxed it, with its middle held. A reconstruction may have been missed, and no other thickness was tried."], "caution": "The crystal's structure or ground state is in some doubt; see the notes after the results.", "structure": {"cell": {"a": 5.463, "b": 10.586, "c": 4.029}, "sites": [["Pd", "2a", 0, 0, 0], ["Pd", "4g", 0.0987, 0.2688, 0], ["Pd", "4h", 0.1878, 0.6046, 0.5], ["Ga", "2c", 0, 0.5, 0], ["Ga", "4h", 0.1514, 0.8541, 0.5]], "relaxed_in": "r²SCAN", "starting_structure": "a calculated one from the Materials Project", "slab": {"atoms": 16, "thickness_A": 10.6, "surface_cell": {"a": 4.03, "b": 5.46, "gamma": 90.0}}}, "values": {"mean_surface_energy_J_per_m2": 1.44, "work_function_eV": [4.49, 4.63], "mean_tensile_surface_stress_averaged_over_directions_N_per_m": 2.1, "outer_atoms_move_out_from_slab_middle_A": [{"Pd": -0.2}, {"Pd": -0.16, "Ga": 0.04}]}, "ground_state": {"method": "r²SCAN", "program": "dft", "energy_above_hull_meV_per_atom": 13, "magnetic_order": "none"}, "notes_on_the_results": {"notes": ["Another cut of this face gives 1.42 J/m², as the mean of its two sides.", "Another cut of this face gives 1.48 J/m².", "Another cut of this face gives 1.43 J/m², as the mean of its two sides.", "The remaining notes are on the crystal's structure and ground state.", "Learned potentials relaxed some other structures of this formula and put them higher, and DFT didn't calculate them, so one may still be lower."]}, "run_times": {"this_property": ["The learned potential PET-OMat, first guess at the structure, which DFT may not use (16 atoms): 11 s on 4 vCPUs (Intel Xeon).", "The learned potential PET-OMat, screening and relaxations of candidate slabs, 3 runs (at most 112 atoms): from 50 s (1 face) to 3.0 min (14 faces) on 16 vCPUs (AMD EPYC), summing to 4.8 min.", "r²SCAN relaxation in a fixed cell, 6 runs (cell with vacuum): from 27 s (16 atoms, 63 k-points, 4 steps) to 4.0 min (80 atoms, 16 k-points, 5 steps) on 16 vCPUs (Intel Xeon), summing to 11 min.", "r²SCAN single point, 11 runs: from 29 s (16 atoms, 140 k-points, cell with vacuum) to 4.4 min (80 atoms, 36 k-points, cell with vacuum) on 16 vCPUs (Intel Xeon), summing to 14 min.", "Together these used 7.9 vCPU-hours.", "These runs were for 6 cuts of its faces together."]}}